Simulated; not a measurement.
{"formula": "Ba3Ir2Ga3", "space_group": "Cmcm", "property": "relaxed structure and formation energy", "method": {"name": "r²SCAN", "program": "our DFT code", "known_error": "On alloys and other crystals with few anions or none in our tests, it missed measured formation enthalpies by 0.05 eV per atom and volumes by 1.5% on average. Its competing phases and elements may have used any of our builds. Put on one zero, their energies agreed within 0.13 meV per atom in nine of ten, but about one magnetic run in fifty ended in another state."}, "notes": ["A learned potential took the relaxation's first steps, and DFT finished it. No distortion of lower symmetry was looked for, except any that an order of spins or orbitals brings, so the crystal may be unstable against one.", "The values with spin–orbit coupling rest on a further run, with no atom moved. All the others leave it out. In our tests on six compounds, our DFT code and VASP differed by 0.01 eV per atom on average in the coupling's effect on the formation energy.", "The hull is built from a list of measured and predicted phases of these elements, in the same method. Most of those were relaxed by a learned potential and then loosely by DFT, which in a few left the potential's cell as it was.", "In our tests the cohesive energies of 22 transition metals missed by 0.4 eV per atom on average, and a compound carries its elements' errors in proportion.", "The states at the Fermi level are averaged over about 0.1 eV.", "A label such as Ba1 counts that element's sites, in the structure's order.", "The formation energy is relative to bcc Ba, fcc Ir and α-Ga.", "Our list of phases has no other structure of this formula, so none was compared."], "structure": {"cell": {"a": 4.339, "b": 12.692, "c": 15.706}, "sites": [["Ba", "4c", 0, 0.1351, 0.25], ["Ba", "8f", 0, 0.4364, 0.1039], ["Ir", "8f", 0, 0.2699, 0.6091], ["Ga", "4c", 0, 0.8284, 0.25], ["Ga", "8f", 0, 0.1795, 0.0379]], "relaxed_in": "r²SCAN", "before_relaxation": {"source": "a calculated one from the Alexandria database", "space_group": "Cmcm", "cell": {"a": 4.384, "b": 12.734, "c": 15.89}, "sites": [["Ba", "4c", 0, 0.1357, 0.25], ["Ba", "8f", 0, 0.4353, 0.1045], ["Ir", "8f", 0, 0.2707, 0.6088], ["Ga", "4c", 0, 0.8295, 0.25], ["Ga", "8f", 0, 0.1779, 0.0378]]}}, "values": {"formation_energy_eV_per_atom": -0.508, "energy_above_hull_meV_per_atom": 39, "cohesive_energy_eV_per_atom": 4.12, "band_gap_eV": 0.0, "states_at_fermi_level_per_eV_per_atom": 0.58, "unenhanced_sommerfeld_coefficient_mJ_per_K2_per_mol_of_atoms": 1.37, "density_g_per_cm3": 7.72, "volume_Å3_per_atom": 27.03, "magnetic_order": "none", "formation_energy_with_spin_orbit_eV_per_atom": -0.497, "band_gap_with_spin_orbit_eV": 0.0, "states_at_fermi_level_with_spin_orbit_per_eV_per_atom": 0.59, "dimensions_of_bonding": 3, "is_polar": false, "nearest_neighbours_Å": {"Ir–Ga": 2.52, "Ba–Ga": 3.28, "Ba–Ir": 3.33}, "neighbours": {"Ba1": "5 Ga (2 at 3.28, 2 at 3.38 and 1 at 3.89 Å), 4 Ir at 3.33 Å and 4 Ba at 4.04 Å", "Ba2": "4 Ir (2 at 3.40, 1 at 3.73 and 1 at 3.96 Å), 7 Ga (1 at 3.42, 4 at 3.44 and 2 at 3.91 Å) and 3 Ba (1 at 3.64 and 2 at 4.04 Å)", "Ir": "4 Ga (2 at 2.52, 1 at 2.54 and 1 at 2.58 Å) and 5 Ba (2 at 3.33, 2 at 3.40 and 1 at 3.73 Å)", "Ga1": "2 Ir at 2.54 Å (121° apart) and 7 Ba (2 at 3.28, 4 at 3.44 and 1 at 3.89 Å)", "Ga2": "3 Ir (2 at 2.52 and 1 at 2.58 Å), 2 Ga at 3.05 Å and 6 Ba (4 at 3.38 to 3.44 and 2 at 3.91 Å)"}, "lowest_mixture_of_other_formulas": [{"formula": "BaIr2Ga2", "space_group": "Fddd", "share_of_atoms": 0.446, "formation_energy_eV_per_atom": -0.648, "structure_is_from": "OQMD"}, {"formula": "Ba2IrGa", "space_group": "R3m", "share_of_atoms": 0.286, "formation_energy_eV_per_atom": -0.464, "structure_is_from": "OQMD"}, {"formula": "Ba8Ga7", "space_group": "P2_13", "share_of_atoms": 0.268, "formation_energy_eV_per_atom": -0.468, "structure_is_from": "the Materials Project"}], "energy_above_that_mixture_meV_per_atom": 39}, "notes_on_the_results": {"notes": ["The relaxed crystal is itself among the listed phases, one from Alexandria.", "No moments survive from a start with parallel spins."]}, "run_times": {"relaxation_and_ground_state": ["The learned potential PET-MAD, first guess at the structure, which DFT may not use (16 atoms): 11 s on 4 vCPUs (AMD EPYC).", "Our DFT code, r²SCAN single point, 2 runs (16 atoms): 18 s (96 k-points, light settings) and 35 s (24 k-points, spin-polarised) on 4 vCPUs (AMD EPYC).", "Our DFT code, r²SCAN single point, 2 runs (16 atoms): 13 s (192 k-points) and 13 s (96 k-points, spin-polarised, light settings) on 16 vCPUs (AMD EPYC).", "Our DFT code, r²SCAN relaxation (16 atoms, 96 k-points, 5 steps): 21 s on 16 vCPUs (AMD EPYC).", "Our DFT code, r²SCAN single point with band energies (16 atoms, 108 k-points, bands at 112 k-points): 29 s on 16 vCPUs (AMD EPYC).", "Our DFT code, r²SCAN single point with density of states (16 atoms, 54 k-points, 432-point k-mesh for the density of states): 23 s on 16 vCPUs (AMD EPYC).", "Our DFT code, r²SCAN+SOC single point with density of states (16 atoms, 54 k-points, 432-point k-mesh for the density of states): 58 s on 16 vCPUs (AMD EPYC).", "Together these used 46 vCPU-minutes."]}}